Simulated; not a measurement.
{"formula": "CoMnSeO6", "space_group": "C2/c", "property": "electric field gradients and quadrupole couplings", "method": {"name": "r²SCAN+U (U = 2.3 eV on Co and 1.7 eV on Mn)", "program": "dft", "known_error": "In our tests on 74 crystals, none a known magnet or with a U, 83 quadrupole couplings lay typically 10% from the measured ones, but small ones can be far off, and in four salts with nearly degenerate d orbitals Fe's Mössbauer splittings were mostly 1.6 to 3 times too large."}, "notes": ["The gradients are for atoms at rest. Vzz is the tensor's principal value of largest size. A coupling is the size of eQVzz/h, for the isotope's tabulated quadrupole moment Q (Stone, IAEA, INDC(NDS)-0833, 2021). A site's number counts its element's sites in the structure's order.", "The gradients are those of the magnetic state, whose order, uneven filling of the orbitals or slight distortion can give a site a gradient or an asymmetry that the structure's symmetry forbids. Where it makes a site's atoms differ, the largest is given. An NQR line leaves out the hyperfine field of that order, which would split it.", "The remaining notes are on the crystal's structure and ground state.", "In our tests on oxides, the gap in r²SCAN with a U missed measured ones by 0.5 eV on average, and was about as often too wide as too narrow.", "r²SCAN+U can choose the wrong magnetic order, or give one to a crystal that really has none.", "With a U, an order of the d orbitals can distort a crystal far more than it really does."], "caution": "Some of these results are doubtful; see the notes after them.", "values": {"sites": {"Co": {"Vzz_1e21_V_per_m2": -1.85, "asymmetry": 0.41, "Vzz_axis": "at 51° to its shortest bond (to O)", "isotope": "59Co", "quadrupole_coupling_size_MHz": 18.7, "highest_NQR_line_MHz": 3.95}, "Mn": {"Vzz_1e21_V_per_m2": -4.56, "asymmetry": 0.33, "isotope": "55Mn", "quadrupole_coupling_size_MHz": 36.4, "highest_NQR_line_MHz": 10.7}, "Se": {"Vzz_1e21_V_per_m2": 3.75, "asymmetry": 0.57}, "O1": {"Vzz_1e21_V_per_m2": -15.0, "asymmetry": 0.83, "isotope": "17O", "quadrupole_coupling_size_MHz": 9.31, "highest_NQR_line_MHz": 2.53}, "O2": {"Vzz_1e21_V_per_m2": -14.9, "asymmetry": 0.79, "isotope": "17O", "quadrupole_coupling_size_MHz": 9.23, "highest_NQR_line_MHz": 2.53}, "O3": {"Vzz_1e21_V_per_m2": -14.5, "asymmetry": 0.73, "isotope": "17O", "quadrupole_coupling_size_MHz": 8.98, "highest_NQR_line_MHz": 2.48}}}, "structure": {"cell": {"a": 4.844, "b": 8.116, "c": 8.757, "beta": 94.13}, "sites": [["Co", "4e", 0, 0.3319, 0.25], ["Mn", "4a", 0, 0, 0], ["Se", "4e", 0, 0.6627, 0.25], ["O", "8f", 0.1305, 0.4946, 0.6365], ["O", "8f", 0.158, 0.1806, 0.635], ["O", "8f", 0.1752, 0.1741, 0.1314]], "relaxed_in": "r²SCAN+U (U = 2.3 eV on Co and 1.7 eV on Mn)", "starting_structure": "a calculated one from the Alexandria database"}, "ground_state": {"method": "r²SCAN+U", "program": "dft", "energy_above_hull_meV_per_atom": 119, "magnetic_order": "ferromagnetic", "kind_of_order_is_decided_in_this_method": false}, "notes_on_the_results": {"notes": ["By Löwdin's projections, Co's d orbitals hold 7.26 electrons, and dxy + dx²−y² − (dxz + dyz)/2 − dz² is −0.08, with z along the axis of Vzz. These counts move charge from anions to cations, so they compare only between sites with like neighbours, and to about 0.03 electron. A positive imbalance makes Vzz more positive, but uneven p orbitals, which aren't counted, often outweigh it.", "Where the asymmetry is near 1, Vzz's sign and axis say little.", "The remaining notes are on the crystal's structure and ground state.", "The crystal's relaxation began in space group P-31c with 18 atoms in the primitive cell, and didn't keep that symmetry.", "The gap depends on the magnetic order: on the k-points of the final runs in r²SCAN+U, an order with opposed spins at +15.1 meV per Mn has a gap about 0.5 eV wider than the given order's.", "The electrons with a U may settle in several states, and this is the lowest that a search found in this cell."]}, "run_times": {"this_property": ["r²SCAN+U single point with electric field gradients (18 atoms, 256 k-points, spin-polarised): 45 s on 16 vCPUs (AMD EPYC).", "r²SCAN+U single point (18 atoms, 256 k-points, spin-polarised): 49 s on 16 vCPUs (AMD EPYC).", "Together these used 25 vCPU-minutes."]}}